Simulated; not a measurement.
{"formula": "MoSi2", "space_group": "I4/mmm", "property": "the elastic constants, and the bulk, shear and Young's moduli", "method": {"name": "small strains, starting from the crystal as relaxed in optB86b-vdW", "program": "VASP 6.6.1", "run_in": "optB86b-vdW", "as_run": ["VASP strained the relaxed crystal, in optB86b-vdW."], "in_general": "The cell is strained slightly along each independent direction, its atoms are relaxed, and the elastic constants are read from the stresses, in the ground state's own method and magnetic order. The moduli are Hill's means for a dense polycrystal at 0 K. They say how a perfect crystal gives at first, and nothing of when it yields or breaks. Our DFT code, VASP or ABINIT gives the forces and stresses, and our own scripts fit the constants to them. Outside our DFT code they also relax the atoms, and they correct VASP's stress for its cutoff."}, "notes": ["VASP strained the relaxed crystal, in optB86b-vdW."], "values": {"bulk_modulus_in_GPa": 207, "shear_modulus_in_GPa": 181, "Young's_modulus_in_GPa": 421}, "structure": {"cell": {"a": 3.213, "c": 7.864}, "sites": [["Mo", "2a", 0, 0, 0], ["Si", "4e", 0, 0, 0.3354]], "relaxed_in": "optB86b-vdW", "starting_structure": "a measured one from the Crystallography Open Database"}, "notes_on_the_results": {"notes": ["Elastic constants in GPa (atoms relaxed under strains of about 2%, x along a and y in the plane of a and b): C₁₁ = 397, C₁₂ = 113, C₁₃ = 88.5, C₃₃ = 495, C₄₄ = 194, C₆₆ = 192.", "A polycrystal, by Hill's mean: bulk modulus 207 GPa, shear modulus 181 GPa, Young's modulus 421 GPa, Poisson's ratio 0.16."]}, "run_times": {"this_calculation": ["The learned potential PET-OMat, finite-difference Hessian to precondition DFT's relaxation, 4 runs (3 atoms): 10 to 14 s each on 4 vCPUs (Intel Xeon), summing to 45 s.", "VASP, optB86b-vdW relaxation in a fixed cell for the elastic constants, 4 runs (3 atoms, 23×23×23 k-mesh, 2 steps): 4.0 to 15 min each on 16 vCPUs, summing to 34 min.", "Together these used 9.1 vCPU-hours."]}}